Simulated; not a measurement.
{"formula": "LaMg3As3", "space_group": "R-3", "property": "phonon spectrum", "method": {"name": "harmonic phonons by finite displacements in r²SCAN+rVV10", "program": "The DFT code for the forces and phonopy 4.13 for the interpolation, with our own scripts for the force constants and sums", "known_error": "In our tests of r²SCAN on insulators without moments, the highest optical frequency at Γ, without any longitudinal shift, was typically 1.3% from the measured one (91 crystals) and the entropy at 298 K 1.2% (62), with nine in ten within about 6 and 4%, but one soft polar mode was 30% too low."}, "notes": ["The force constants are from frozen waves at 4 distinct wavevectors, on a superlattice that is at least 15 Å across.", "The LO–TO splitting is from Born charges and ε∞ found by perturbation theory with r²SCAN.", "The optical frequencies at Γ are without the shift of the longitudinal modes.", "The sums over the modes are given whether or not the crystal survives to each temperature, and leave out anharmonicity and thermal expansion.", "An instability between the calculated wavevectors could be missed, as could a weak one to a uniform strain.", "The Debye temperature is that of a Debye spectrum with the same mean frequency, and can lie far from the usual one, which rests on the sound waves.", "The dispersion's lines are in the reciprocal axes of the conventional cell, and run from Γ up to the wave that doubles the primitive cell. A point with * is interpolated, which is least sure for the lowest branches, and can make a real mode imaginary. At ζ = 0 the longitudinal modes have their shift for that direction.", "Wavevectors q are in the reciprocal axes of the conventional cell.", "The remaining notes are on the crystal's structure and ground state.", "The gap in r²SCAN+rVV10 is typically 20 to 30% too narrow, by our tests."], "structure": {"cell": {"a": 7.605, "c": 21.424}, "sites": [["La", "6c", 0, 0, 0.1666], ["Mg", "18f", 0.0068, 0.317, 0.6212], ["As", "18f", 0.004, 0.3512, 0.4146]], "relaxed_in": "r²SCAN+rVV10", "starting_structure": "a calculated one from the Alexandria database"}, "values": {"has_imaginary_modes": false, "highest_frequency_cm-1": 325, "optical_frequencies_at_gamma_cm-1": [90, 90, 90, 100, 100, 102, 107, 107, 118, 128, 128, 131, 131, 133, 161, 162, 169, 169, 175, 175, 177, 198, 198, 215, 215, 232, 234, 245, 252, 252, 261, 268, 268, 282, 286, 287, 287, 310, 310], "highest_longitudinal_frequency_at_gamma_cm-1": 315, "frequencies_at_zone_boundary_cm-1": {"q = (1/2, 0, 1/2)": [59, 62, 70, 74, 82, 89, 97, 100, 102, 109, 110, 114, 118, 128, 132, 137, 138, 148, 154, 156, 165, 166, 174, 186, 209, 210, 217, 221, 228, 229, 243, 244, 250, 267, 269, 275, 280, 281, 302, 308, 308, 323], "q = (0, 1/2, 1)": [59, 65, 73, 86, 86, 90, 90, 97, 101, 105, 111, 114, 123, 123, 133, 137, 139, 151, 154, 159, 165, 167, 174, 178, 212, 214, 218, 221, 226, 231, 242, 244, 250, 264, 273, 279, 281, 282, 293, 299, 311, 325], "q = (0, 0, 3/2)": [64, 64, 71, 71, 91, 95, 97, 101, 101, 105, 105, 112, 121, 131, 131, 135, 135, 155, 169, 170, 170, 172, 172, 189, 198, 198, 215, 215, 235, 238, 250, 253, 253, 266, 266, 280, 287, 287, 289, 292, 304, 304]}, "dispersion_cm-1": {"(ζ, 0, 0)": {"ζ = 0": [0, 0, 0, 90, 91, 91, 100, 102, 107, 107, 108, 118, 128, 128, 131, 133, 136, 161, 162, 169, 169, 175, 175, 177, 198, 198, 215, 217, 232, 234, 245, 252, 261, 268, 268, 269, 282, 286, 287, 310, 310, 315], "ζ = 3/4*": [53, 57, 82, 84, 88, 89, 91, 96, 102, 102, 110, 113, 121, 126, 131, 136, 145, 151, 155, 163, 168, 172, 175, 181, 204, 205, 216, 219, 233, 235, 243, 253, 254, 264, 266, 277, 280, 285, 295, 300, 306, 318], "ζ = 3/2": [59, 65, 73, 86, 86, 90, 90, 97, 101, 105, 111, 114, 123, 123, 133, 137, 139, 151, 154, 159, 165, 167, 174, 178, 212, 214, 218, 221, 226, 231, 242, 244, 250, 264, 273, 279, 281, 282, 293, 299, 311, 325]}, "(ζ, ζ, 0)": {"ζ = 0": [0, 0, 0, 90, 91, 91, 100, 102, 107, 107, 108, 118, 128, 128, 131, 133, 136, 161, 162, 169, 169, 175, 175, 177, 198, 198, 215, 217, 232, 234, 245, 252, 261, 268, 268, 269, 282, 286, 287, 310, 310, 315], "ζ = 1/3*": [63, 67, 71, 77, 83, 86, 90, 94, 100, 106, 111, 121, 123, 125, 130, 135, 139, 150, 160, 163, 163, 169, 172, 173, 212, 213, 215, 223, 226, 227, 246, 246, 248, 264, 271, 274, 282, 285, 292, 307, 316, 320], "ζ = 1/2": [59, 65, 73, 86, 86, 90, 90, 97, 101, 105, 111, 114, 123, 123, 133, 137, 139, 151, 154, 159, 165, 167, 174, 178, 212, 214, 218, 221, 226, 231, 242, 244, 250, 264, 273, 279, 281, 282, 293, 299, 311, 325]}, "(0, 0, ζ)": {"ζ = 0": [0, 0, 0, 90, 91, 91, 100, 100, 102, 107, 107, 120, 128, 128, 131, 131, 152, 161, 169, 169, 175, 175, 177, 177, 198, 198, 215, 215, 234, 240, 245, 252, 252, 268, 268, 282, 286, 287, 287, 292, 310, 310], "ζ = 3/4*": [37, 37, 55, 87, 87, 90, 98, 98, 99, 107, 107, 120, 129, 129, 134, 134, 142, 159, 167, 169, 169, 174, 174, 187, 198, 198, 215, 215, 234, 239, 247, 252, 252, 267, 267, 281, 287, 287, 287, 292, 307, 307], "ζ = 3/2": [64, 64, 71, 71, 91, 95, 97, 101, 101, 105, 105, 112, 121, 131, 131, 135, 135, 155, 169, 170, 170, 172, 172, 189, 198, 198, 215, 215, 235, 238, 250, 253, 253, 266, 266, 280, 287, 287, 289, 292, 304, 304]}}, "density_of_states": {"bin_width_cm-1": 20, "percent_of_modes": [0, 1, 2, 5, 12, 9, 10, 7, 11, 1, 8, 6, 7, 7, 8, 5, 1]}, "mean_frequency_cm-1": 179, "mean_frequency_by_element_cm-1": {"La": 104, "Mg": 236, "As": 148}, "debye_temperature_of_the_mean_frequency_K": 344, "widest_gap_cm-1": 9, "branch_groups": [{"branches": 24, "range_cm-1": [0, 189], "kinetic_energy_percent": {"As": 63, "La": 24, "Mg": 13}}, {"branches": 18, "range_cm-1": [198, 325], "kinetic_energy_percent": {"Mg": 82, "As": 17}}], "zero_point_energy_meV_per_atom": 33.4, "vibrational_free_energy_meV_per_atom": {"50 K": 33, "100 K": 29, "200 K": 12, "298 K": -17, "600 K": -146, "1000 K": -378}, "vibrational_entropy_J_per_K_mol_atoms": {"50 K": 3.0, "100 K": 10.4, "200 K": 23.2, "298 K": 32.2, "600 K": 48.9, "1000 K": 61.5}, "isochoric_heat_capacity_J_per_K_mol_atoms": {"50 K": 6.6, "100 K": 14.9, "200 K": 21.4, "298 K": 23.2, "600 K": 24.5, "1000 K": 24.8}, "isochoric_specific_heat_at_298_K_J_per_g_K": 0.372, "mean_on_site_force_constant_N_per_m": {"La": 103, "Mg": 85, "As": 111}, "rms_displacement_along_one_axis_at_298_K_Å": {"La": 0.086, "Mg": 0.101, "As": 0.089}, "rms_displacement_along_one_axis_at_0_K_Å": {"La": 0.036, "Mg": 0.058, "As": 0.042}, "rms_displacement_by_axis_at_298_K_Å": {"La": {"c": 0.085, "perpendicular to c": 0.086}, "Mg": {"c": 0.102, "perpendicular to c": 0.1}, "As": {"c": 0.092, "perpendicular to c": 0.088}}}, "ground_state": {"method": "r²SCAN+rVV10", "program": "dft", "energy_above_hull_meV_per_atom": 31, "magnetic_order": "none"}, "notes_on_the_results": {"notes": ["The zone's boundary is listed only where a wave doubles the cell. The softest mode there has 43% of its kinetic energy on La, 43% on As and 13% on Mg."]}, "run_times": {"this_property": ["r²SCAN+rVV10 single point (14 atoms, 4×4×4 k-mesh): 25 s on 4 vCPUs (Intel Xeon).", "r²SCAN+rVV10 single point, 63 runs: from 7 s (14 atoms, 4×4×4 k-mesh) to 57 s (28 atoms, 32 k-points) on 16 vCPUs, summing to 30 min.", "r²SCAN DFPT permittivity and Born charges with their ground state (14 atoms, 50 k-points, further k-points of its own for the field's response): 19 s on 16 vCPUs (AMD EPYC).", "phonopy, phonon spectrum and thermal properties from given force constants (14 atoms): 5 s on 4 vCPUs (AMD EPYC).", "phonopy, phonon density of states from given force constants (14 atoms): 3 s on 4 vCPUs (AMD EPYC).", "phonopy, phonon dispersion from given force constants (14 atoms): 2 s on 4 vCPUs (AMD EPYC).", "Together these used 8.1 vCPU-hours."]}}